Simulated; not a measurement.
{"formula": "Rb2NaCrF6", "space_group": "Fm-3m", "property": "band gap and magnetic moments under pressure", "method": {"name": "r²SCAN+U (U = 1 eV on Cr), from cells of slightly less and more volume with the shape and atoms relaxed, at 0 K", "program": "dft", "known_error": "In our tests of r²SCAN on nine mostly stiff crystals without moments, the gap's dE/d ln V was on average 1.0 eV from the measured one and its dE/dP 7 meV per GPa, though a soft crystal's error per GPa can be many times that, and those tests say nothing of a magnet's slopes."}, "notes": ["The remaining notes are on the crystal's structure and ground state.", "In our tests on five chlorides and bromides, the gap in r²SCAN with a U was up to 1.5 eV too narrow. We have tested no fluoride, whose gap may be several eV too narrow.", "r²SCAN+U can choose the wrong magnetic order, or give one to a crystal that really has none."], "caution": "The crystal's structure or ground state is in some doubt; see the notes after the results.", "structure": {"cell": {"a": 8.398}, "sites": [["Rb", "8c", 0.25, 0.25, 0.25], ["Na", "4a", 0, 0, 0], ["Cr", "4b", 0.5, 0.5, 0.5], ["F", "24e", 0.2712, 0, 0]], "relaxed_in": "r²SCAN+U (U = 1 eV on Cr)", "starting_structure": "a measured one from the Crystallography Open Database"}, "values": {"gap_slope_with_pressure_meV_per_GPa": 21.3, "gap_slope_with_log_volume_eV": -1.04, "least_direct_gap_slope_with_log_volume_eV": -1.04, "log_moment_slope_with_log_volume": 0.03, "hydrostatic_bulk_modulus_GPa": 48.8}, "ground_state": {"method": "r²SCAN+U", "program": "dft", "energy_above_hull_meV_per_atom": 0, "band_gap_eV": 4.1, "magnetic_order": "ferromagnetic", "kind_of_order_is_decided_in_this_method": false}, "notes_on_the_results": {"notes": ["With 2% less and more volume (steps of 0.02 in ln V), and the shape and atoms relaxed, in the same magnetic order, the pressure changes by +1.03 and −0.92 GPa, which is a bulk modulus of 48.8 GPa.", "The r²SCAN+U gap changes by +21 meV when squeezed and by −20 meV when stretched, so dE/d ln V is −1.04 eV and dE/dP is 21.3 meV per GPa.", "The gap stays direct, so the least direct gap has nearly the same slope.", "The integral of the spin density's size, which is 0.31 μB per atom, changes by −0.05% when squeezed and by +0.05% when stretched, so d ln m/d ln V is 0.03. The net moment doesn't change.", "The remaining notes are on the crystal's structure and ground state.", "The magnetic order is undecided, since the lowest states are too close to rank with confidence.", "The gap depends on the order: in r²SCAN+U and on the same k-points, another state, with opposed spins and no net moment, has a gap that is 0.07 eV wider."]}, "run_times": {"this_property": ["r²SCAN+U relaxation in a fixed cell, 3 runs (10 atoms, 7×7×7 k-mesh, spin-polarised): from 7 s (1 step) to 10 s (3 steps) on 16 vCPUs (AMD EPYC), summing to 25 s.", "r²SCAN+U single point with band energies, 3 runs (10 atoms, 7×7×7 k-mesh, bands at 23 k-points, spin-polarised): 14 to 16 s each on 4 vCPUs (AMD EPYC), summing to 45 s.", "Together these used 9.7 vCPU-minutes."]}}